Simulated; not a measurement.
{"formula": "Cu4CdZnSn2S8", "space_group": "P-42m", "property": "point defect", "of": {"defect": "F on S's site", "site": ["S", "4n", 0.2569, 0.2569, 0.142]}, "method": {"name": "DD-RSH-CAM supercell at one k-point, with the atoms held where r²SCAN left them after a search in PBEsol, and corrected for its size", "program": "VASP 6.6.1, with our DFT code for the band gap and the permittivities, and pydefect 0.10.1 for the correction", "known_error": "Seventeen donors' levels were 0.19 eV from measured ones on average, but the six deeper than 0.1 eV were 0.4 off and the worst 1.7."}, "notes": ["Those differ slightly, which adds to the error of any difference between the runs, and can by itself fail a check.", "Only the nearest neighbours are listed, so longer bonds may be left out.", "The remaining notes are on the crystal's structure and ground state.", "r²SCAN puts Cu's and Ag's filled d levels too high, so such a compound's gap is typically 0.6 to 1.1 eV too narrow, and can close."], "caution": "Some of these results are doubtful; see the notes after them.", "structure": {"cell": {"a": 5.488, "c": 10.894}, "sites": [["Cu", "4m", 0, 0.5, 0.256], ["Cd", "1a", 0, 0, 0], ["Zn", "1b", 0.5, 0.5, 0.5], ["Sn", "1c", 0, 0, 0.5], ["Sn", "1d", 0.5, 0.5, 0], ["S", "4n", 0.2569, 0.2569, 0.142], ["S", "4n", 0.2558, 0.2558, 0.6303]], "relaxed_in": "r²SCAN", "starting_structure": "a calculated one from the Materials Project"}, "values": {"host_band_gap_eV": 1.53, "stable_charges": [1, -1], "transition_levels": [{"charges": "+1/-1", "above_valence_band_eV": 1.13, "below_conduction_band_eV": 0.4}]}, "ground_state": {"method": "r²SCAN", "program": "our DFT code", "energy_above_hull_meV_per_atom": 10, "magnetic_order": "none"}, "notes_on_the_results": {"notes": ["Charges from +1 to −1 were calculated, in a supercell of 64 atoms whose images lie 11.0 Å apart. There, at one mean-value k-point, away from Γ, VASP relaxed twelve defect structures with PBEsol, and then, with r²SCAN, the best at each charge that the defect held. A relaxation stops, often at its first step in the second functional, once it is predicted to gain under 4 meV more in the first or 8 meV in the second, and that gain is counted. One that runs out of steps may have up to 50 meV left. The size correction (after Kumagai and Oba) uses a static permittivity of 11.0 to 11.5 by axis, from our DFT code's perturbation theory with r²SCAN. That functional gives this crystal a direct gap of only 0.31 eV, so the permittivity is a rough one, from a coarse k-mesh that avoids the points of high symmetry. Of two sites it is on the one that is lowest at a charge of +1, by 0.13 eV in PBEsol. Its other charges were started only there, and on another site its levels may differ.", "VASP then ran DD-RSH-CAM on two of the defect's structures and on the perfect cell, with the atoms held. Those are the states that were stable in r²SCAN or might become so, and the hybrid hasn't tested any other charge. The valence-band top is the perfect cell's highest level, moved by r²SCAN's step from its k-point to the true top, and the gap of 1.5 eV is DD-RSH-CAM's by our DFT code. These values leave out spin–orbit coupling, which narrows the ground state's gap by 0.02 eV. DD-RSH-CAM's share of exact exchange falls from 100% at short range to 10% at long range, which is the inverse of the crystal's electronic permittivity, and is half way between at 0.4 Å. In our tests DD-RSH-CAM gives Cu₂O its measured gap, but makes those of CuCl, CuBr and CuI 0.5 to 0.8 eV too wide.", "As the Fermi level rises through the gap, the defect's charge goes from +1 to −1. (+1/−1) lies 1.13 eV above the valence-band top and 0.40 eV below the conduction-band bottom. It takes more than one electron at once (negative U), and there the charge 0 lies 0.39 eV higher by a hydrogen-like estimate.", "Counting from the valence-band top, the study from r²SCAN's energies, in HSE06's gap of 1.1 eV, has (+1/−1) at 0.76 eV. That puts (+1/−1) 0.37 eV below HSE06's conduction-band bottom.", "At a charge of +1, it has 1 Sn at 2.03 Å and 1 Cd at 2.34 Å, where S had 2 Cu at 2.30 Å, 1 Sn at 2.44 Å and 1 Cd at 2.52 Å (of which 2 Cu are now 3.33 to 3.39 Å away), and lies 0.8 Å off the site. At a charge of −1, it has 2 Cu at 2.21 Å and 1 Cd at 2.27 Å, where S had 2 Cu at 2.30 Å, 1 Sn at 2.44 Å and 1 Cd at 2.52 Å (of which 1 Sn is now 3.01 Å away), and lies 0.9 Å off the site."]}, "run_times": {"this_property": ["Our DFT code, r²SCAN DFPT permittivity and Born charges with their ground state (16 atoms, 128 k-points, further k-points of its own for the field's response): 90 s on 16 vCPUs (AMD EPYC).", "Our DFT code, RPA@r²SCAN dielectric matrix at one q-point with its ground state (16 atoms, 2 k-points, 1,369 empty bands, 150 eV screening cutoff): 45 s on 16 vCPUs (Intel Xeon).", "Our DFT code, DD-RSH-CAM single point (16 atoms, 75 k-points): 3.6 min on 16 vCPUs (Intel Xeon).", "Our DFT code, DD-RSH-CAM's screened stand-in single point with band energies (16 atoms, 75 k-points, bands at 4 k-points): 5.0 min on 16 vCPUs (Intel Xeon).", "Our DFT code, r²SCAN single point (16 atoms, 36 k-points): 11 s on 4 vCPUs (Intel Xeon).", "Our DFT code, HSE06 single point with band energies (16 atoms, 75 k-points, bands at 4 k-points): 4.2 min on 16 vCPUs (Intel Xeon).", "Our DFT code, r²SCAN single point with band energies (16 atoms, 64 k-points, bands at 4 k-points): 12 s on 4 vCPUs (Intel Xeon).", "Our DFT code, r²SCAN DFPT permittivity and Born charges with their ground state (16 atoms, 32 k-points): 3.0 min on 16 vCPUs (Intel Xeon).", "Our DFT code, r²SCAN DFPT Γ-point phonons with their ground state (16 atoms, 32 k-points): 17 min on 16 vCPUs (Intel Xeon).", "pydefect, finite-size charge corrections, 13 runs: 2 to 3 s each on 4 vCPUs (AMD EPYC), summing to 37 s.", "Its runs, timed or not, include those on the perfect crystal, and the semilocal search for the defect's structures."]}}